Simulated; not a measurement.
{"formula": "CaYRh4Sn2", "space_group": "P-6m2", "property": "relaxed structure and formation energy", "method": {"name": "r²SCAN", "program": "dft", "known_error": "On alloys and other crystals with few anions or none in our tests, it missed measured formation enthalpies by 0.05 eV per atom and volumes by 1.5% on average. Its competing phases and elements may have used any of our builds. Put on one zero, their energies agreed within 0.13 meV per atom in nine of ten, but about one magnetic run in fifty ended in another state."}, "notes": ["A learned potential took the relaxation's first steps, and DFT finished it. No distortion of lower symmetry was looked for, except any that an order of spins or orbitals brings, so the crystal may be unstable against one.", "The values with spin–orbit coupling rest on a further run, with no atom moved. All the others leave it out.", "The hull is built from a list of measured and predicted phases of these elements, in the same method. Most of those were relaxed by a learned potential and then loosely by DFT, which in a few left the potential's cell as it was.", "In our tests the cohesive energies of 22 transition metals missed by 0.4 eV per atom on average, and a compound carries its elements' errors in proportion.", "The states at the Fermi level are averaged over about 0.1 eV.", "A label such as Rh1 counts that element's sites, in the structure's order.", "Our list of phases has no other structure of this formula, so none was compared.", "r²SCAN puts grey tin, the reference for Sn, about 0.1 eV per atom too far below white tin, the metal (against the real difference in Mehl et al., arXiv:2010.07168). So a metal's formation energy can be about 0.1 eV too high for each Sn atom, as our fit to measured intermetallics also finds, with a wide scatter. That changes its energy above the hull only where elemental Sn is a competing phase."], "structure": {"cell": {"a": 4.46, "c": 9.149}, "sites": [["Ca", "1a", 0, 0, 0], ["Y", "1d", "1/3", "2/3", 0.5], ["Rh", "2g", 0, 0, 0.3366], ["Rh", "2h", "1/3", "2/3", 0.1832], ["Sn", "2i", "2/3", "1/3", 0.2531]], "relaxed_in": "r²SCAN", "before_relaxation": {"source": "a calculated one from the Open Quantum Materials Database", "space_group": "P-6m2", "cell": {"a": 4.504, "c": 9.116}, "sites": [["Ca", "1a", 0, 0, 0], ["Y", "1d", "1/3", "2/3", 0.5], ["Rh", "2g", 0, 0, 0.3362], ["Rh", "2h", "1/3", "2/3", 0.1775], ["Sn", "2i", "2/3", "1/3", 0.2518]]}}, "values": {"formation_energy_eV_per_atom": -0.656, "energy_above_hull_meV_per_atom": 59, "cohesive_energy_eV_per_atom": 4.97, "band_gap_eV": 0.0, "states_at_fermi_level_per_eV_per_atom": 0.61, "unenhanced_sommerfeld_coefficient_mJ_per_K2_per_mol_of_atoms": 1.43, "density_g_per_cm3": 8.2, "volume_Å3_per_atom": 19.71, "magnetic_order": "none", "formation_energy_with_spin_orbit_eV_per_atom": -0.653, "band_gap_with_spin_orbit_eV": 0.0, "states_at_fermi_level_with_spin_orbit_per_eV_per_atom": 0.61, "dimensions_of_bonding": 3, "is_polar": false, "nearest_neighbours_Å": {"Rh–Sn": 2.65, "Y–Rh": 2.9, "Ca–Rh": 3.07}, "neighbours": {"Ca": "8 Rh (6 at 3.07 and 2 at 3.08 Å) and 6 Sn at 3.46 Å", "Y": "8 Rh (2 at 2.90 and 6 at 2.98 Å) and 6 Sn at 3.43 Å", "Rh1": "3 Sn at 2.69 Å, 4 Rh (3 at 2.93 and 1 at 2.99 Å), 3 Y at 2.98 Å and 1 Ca at 3.08 Å", "Rh2": "3 Sn at 2.65 Å, 1 Y at 2.90 Å, 4 Rh (3 at 2.93 and 1 at 3.35 Å) and 3 Ca at 3.07 Å", "Sn": "6 Rh (3 at 2.65 and 3 at 2.69 Å), 3 Y at 3.43 Å and 3 Ca at 3.46 Å"}, "lowest_mixture_of_other_formulas": [{"formula": "Ca2Rh4Sn3", "space_group": "Cmce", "share_of_atoms": 0.519, "formation_energy_eV_per_atom": -0.651, "structure_is_from": "OQMD"}, {"formula": "YRh2", "space_group": "Fd-3m", "share_of_atoms": 0.26, "formation_energy_eV_per_atom": -0.774, "structure_is_from": "the Materials Project"}, {"formula": "Y4Rh7Sn6", "space_group": "Im-3m", "share_of_atoms": 0.164, "formation_energy_eV_per_atom": -0.865, "structure_is_by_analogy": true}, {"formula": "CaRh3Sn2", "space_group": "P6mm", "share_of_atoms": 0.058, "formation_energy_eV_per_atom": -0.603, "structure_is_from": "Alexandria"}], "energy_above_that_mixture_meV_per_atom": 59}, "notes_on_the_results": {"notes": ["The formation energy is relative to fcc Ca, hcp Y (ferromagnetic in r²SCAN, unlike the real metal; the moments lower that metal by about 40 meV per Y atom), fcc Rh and grey Sn.", "No lower state came from starting with parallel or opposed spins."]}, "run_times": {"relaxation_and_ground_state": ["The learned potential PET-MAD, first guess at the structure, which DFT may not use (8 atoms): 17 s on 4 vCPUs (AMD EPYC).", "r²SCAN single point, 11 runs: from 5 s (8 atoms, 256 k-points, light settings) to 39 s (16 atoms, 128 k-points, spin-polarised, light settings) on 4 vCPUs (AMD EPYC), summing to 3.8 min.", "r²SCAN relaxation (8 atoms, 405 k-points, 5 steps): 28 s on 4 vCPUs (AMD EPYC).", "r²SCAN single point with band energies (8 atoms, 405 k-points, bands at 128 k-points): 32 s on 4 vCPUs (AMD EPYC).", "r²SCAN single point with density of states (8 atoms, 196 k-points, 1,568-point k-mesh for the density of states): 24 s on 4 vCPUs (AMD EPYC).", "r²SCAN+SOC single point with density of states (8 atoms, 196 k-points, 1,568-point k-mesh for the density of states): 26 s on 16 vCPUs (AMD EPYC).", "Together these used 29 vCPU-minutes."]}}